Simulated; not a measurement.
{"formula": "Ba8As2P3", "space_group": "Cmmm", "property": "relaxed structure and formation energy", "method": {"name": "r²SCAN+rVV10", "program": "dft"}, "notes": ["A learned potential took the relaxation's first steps, and DFT finished it. No distortion of lower symmetry was looked for, except any that an order of spins or orbitals brings, so the crystal may be unstable against one.", "The hull is built from a list of measured and predicted phases of these elements, in the same method. Most of those were relaxed by a learned potential and then loosely by DFT, which in a few left the potential's cell as it was.", "The states at the Fermi level are averaged over about 0.1 eV.", "A label such as Ba1 counts that element's sites, in the structure's order.", "The formation energy is relative to bcc Ba, grey As and black P (measured enthalpies usually start from red P or else from white P, which lies higher).", "Our list of phases has no other structure of this formula, so none was compared."], "caution": "Some of these results are doubtful; see the notes after them.", "structure": {"cell": {"a": 11.109, "b": 15.706, "c": 5.493}, "sites": [["Ba", "4i", 0, 0.1259, 0], ["Ba", "4i", 0, 0.3894, 0], ["Ba", "8q", 0.2309, 0.3802, 0.5], ["As", "4j", 0, 0.2378, 0.5], ["P", "2c", 0.5, 0, 0.5], ["P", "4g", 0.2293, 0, 0]], "relaxed_in": "r²SCAN+rVV10", "before_relaxation": {"source": "a calculated one from the Alexandria database", "space_group": "Cmmm", "cell": {"a": 11.251, "b": 15.913, "c": 5.563}, "sites": [["Ba", "4i", 0, 0.1254, 0], ["Ba", "4i", 0, 0.3893, 0], ["Ba", "8q", 0.2307, 0.3806, 0.5], ["As", "4j", 0, 0.2378, 0.5], ["P", "2c", 0.5, 0, 0.5], ["P", "4g", 0.229, 0, 0]]}}, "values": {"formation_energy_eV_per_atom": -1.212, "energy_above_hull_meV_per_atom": 45, "cohesive_energy_eV_per_atom": 3.87, "band_gap_eV": 0.0, "states_at_fermi_level_per_eV_per_atom": 0.19, "unenhanced_sommerfeld_coefficient_mJ_per_K2_per_mol_of_atoms": 0.45, "density_g_per_cm3": 4.65, "volume_Å3_per_atom": 36.86, "magnetic_order": "ferromagnetic", "kind_of_order_is_decided_in_this_method": true, "net_moment_μB_per_formula_unit": 0.94, "dimensions_of_bonding": 3, "is_polar": false, "nearest_neighbours_Å": {"Ba–P": 3.18, "Ba–As": 3.26}, "neighbours": {"Ba1": "2 P at 3.22 Å and 2 As at 3.26 Å [BaP₂As₂ tetrahedron, angles 104 to 115°]", "Ba2": "4 P (2 at 3.25 and 2 at 3.47 Å), 1 Ba at 3.48 Å and 2 As at 3.63 Å", "Ba3": "3 P (1 at 3.18 and 2 at 3.36 Å) and 2 As at 3.40 and 3.52 Å [distorted BaP₃As₂ trigonal bipyramid]", "As": "8 Ba at 3.26 to 3.63 Å", "P1": "8 Ba (4 at 3.18 and 4 at 3.25 Å)", "P2": "8 Ba (2 at 3.22, 4 at 3.36 and 2 at 3.47 Å)"}, "lowest_mixture_of_other_formulas": [{"formula": "Ba5As3", "space_group": "P6_3/mcm", "share_of_atoms": 0.41, "formation_energy_eV_per_atom": -1.288, "structure_is_from": "the Materials Project"}, {"formula": "Ba3P2", "space_group": "I-42d", "share_of_atoms": 0.385, "formation_energy_eV_per_atom": -1.259, "structure_is_from": "the Materials Project"}, {"formula": "Ba5P3", "space_group": "P6_3/mcm", "share_of_atoms": 0.205, "formation_energy_eV_per_atom": -1.191, "structure_is_by_analogy": true}], "energy_above_that_mixture_meV_per_atom": 45}, "notes_on_the_results": {"notes": ["Through its 2 As and 2 P, Ba1 shares edges with 6 Ba, and corners with 16 Ba (Ba–As/P–Ba 111 to 172°). Through its 2 As and 4 P, Ba2 shares faces with 5 Ba, edges with 7 Ba, and corners with 12 Ba (Ba–P/As–Ba 110 to 180°). Through its 2 As and 3 P, Ba3 shares faces with 3 Ba, edges with 6 Ba, and corners with 14 Ba (Ba–As/P–Ba 110 to 180°).", "DFT often gives a metal weak moments that the real one lacks, so this one's may not be real.", "It has no gap, as the valence and conduction bands overlap, by at least 0.54 eV."], "on_the_method": {"known_error": "On compounds with a large volume per atom in our tests, it missed measured formation enthalpies by 0.06 eV per atom and volumes by 1.7% on average. Its competing phases and elements may have used any of our builds. Put on one zero, their energies agreed within 0.13 meV per atom in nine of ten, but about one magnetic run in fifty ended in another state."}}, "run_times": {"relaxation_and_ground_state": ["The learned potential PET-MAD, first guess at the structure, which DFT may not use (13 atoms): 12 s on 4 vCPUs (AMD EPYC).", "r²SCAN+rVV10 single point, 2 runs (13 atoms): 12 s (80 k-points, light settings) and 18 s (16 k-points, spin-polarised) on 4 vCPUs (AMD EPYC).", "r²SCAN+rVV10 single point, 7 runs (13 atoms, 80 k-points, spin-polarised, light settings): 8 to 33 s each on 16 vCPUs (AMD EPYC), summing to 1.8 min.", "r²SCAN+rVV10 relaxation, 5 runs (13 atoms): from 14 s (225 k-points, 2 steps) to 29 s (105 k-points, spin-polarised, 7 steps) on 16 vCPUs (AMD EPYC), summing to 1.7 min.", "r²SCAN+rVV10 single point with band energies, 5 runs (13 atoms, 225 k-points, spin-polarised): from 22 s (bands at 19 k-points) to 38 s (bands at 102 k-points) on 16 vCPUs (AMD EPYC), summing to 2.3 min.", "Together these used 95 vCPU-minutes."]}}